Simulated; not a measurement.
{"formula": "CsErP4O12", "space_group": "P2_1/c", "property": "refractive index and optical absorption", "method": {"name": "r²SCAN by independent particles, moved to HSE06's gap, without excitons, local fields, phonons or spin–orbit coupling", "program": "our DFT code", "known_error": "We have no test with 4f electrons held in the core, and in our tests on 54 other crystals with direct gaps over 1.2 eV, it missed the refractive index measured below the gap by 3% on average."}, "notes": ["The 4f electrons of Er are held in the core, so every transition from or to them is missing, and the real crystal can absorb light below these onsets.", "The onsets share the error of HSE06's gap. In our tests on 19 crystals other than halides to which it gave over 6 eV, HSE06 missed the measured gap, mostly an edge of absorption, by 0.65 eV on average, and was usually too narrow.", "The remaining notes are on the crystal's structure and ground state.", "Er is calculated as trivalent, with its 4f electrons held in the core, so their moment and levels are left out. Its PAW file is pslibrary's, regenerated with an added f projector that was set by agreement with VASP.", "The gap in r²SCAN is usually too narrow, but the 4f levels that are left out, above all Pr's and Tb's, can really lie inside a wide gap, and make the real one narrower still."], "values": {"refractive_index_at_long_wavelengths": 1.63, "electronic_permittivity": 2.67, "refractive_index_at_589_nm": 1.65, "birefringence_at_long_wavelengths": 0.007, "birefringence_at_589_nm": 0.007, "abbe_number": 80, "onset_of_direct_absorption_at_1_per_μm_eV": 8.34, "onset_above_band_gap_eV": 0.67, "onset_of_direct_absorption_at_10_per_μm_eV": 8.65, "direct_absorption_at_589_nm_per_μm": 0, "efficiency_of_an_ideal_solar_cell_0.5_μm_thick_by_direct_absorption_percent": 0.0}, "structure": {"cell": {"a": 10.209, "b": 8.83, "c": 12.809, "beta": 123.39}, "sites": [["Cs", "4e", 0.2178, 0.0642, 0.0408], ["Er", "4e", 0.3161, 0.7267, 0.8191], ["P", "4e", 0.0302, 0.0264, 0.2876], ["P", "4e", 0.1995, 0.6117, 0.0277], ["P", "4e", 0.3305, 0.1724, 0.3715], ["P", "4e", 0.391, 0.0905, 0.7437], ["O", "4e", 0.0402, 0.5472, 0.907], ["O", "4e", 0.0799, 0.5852, 0.7281], ["O", "4e", 0.1274, 0.5956, 0.2934], ["O", "4e", 0.1603, 0.1583, 0.3509], ["O", "4e", 0.1633, 0.7137, 0.1012], ["O", "4e", 0.2707, 0.0463, 0.6003], ["O", "4e", 0.2835, 0.2078, 0.7609], ["O", "4e", 0.2964, 0.6728, 0.9834], ["O", "4e", 0.3748, 0.0277, 0.3396], ["O", "4e", 0.4238, 0.5442, 0.3242], ["O", "4e", 0.4346, 0.2445, 0.4955], ["O", "4e", 0.4757, 0.6758, 0.7437]], "relaxed_in": "r²SCAN", "starting_structure": "a calculated one from the Materials Project"}, "ground_state": {"method": "r²SCAN", "program": "our DFT code", "energy_above_hull_meV_per_atom": 0, "magnetic_order_without_4f_moments": "none"}, "notes_on_the_results": {"notes": ["Every transition is moved up by 1.15 eV, which makes the least direct gap 7.68 eV, as in HSE06. That is also its band gap, to within 0.02 eV.", "The transition across r²SCAN's least direct gap, at Γ, is forbidden or nearly so: its Kane energy 2|p|²/m is under 0.01 eV. The first transition at that point whose mean Kane energy is 1 eV or more lies 1.08 eV higher.", "Direct absorption that is under 1 per μm, but can still matter in a thick piece, begins at the least direct gap of 7.68 eV.", "Some polarisation reaches 1 per μm at 8.23 eV, and at 8.43 eV all of them do, a spread of 0.20 eV. The first polarisation lies perpendicular to the bc plane and the last at 22° from c, 70° apart.", "Up to 15 eV, the mean ε₂, smoothed by 0.1 eV, has a peak of 3.5 at 11.0 eV."]}, "run_times": {"this_property": ["Our DFT code, HSE06 single point with band energies (72 atoms, 8 k-points, bands at 5 k-points): 10 min on 32 vCPUs (AMD EPYC).", "Our DFT code, r²SCAN single point with independent-particle optics (72 atoms, 24 k-points, 12-point k-mesh for the optics, 481 bands, k·p interpolation between the k-points): 58 s on 16 vCPUs (AMD EPYC).", "Our DFT code, r²SCAN single point with independent-particle optics (72 atoms, 24 k-points, 1 k-point for the optics, 176 empty bands): 86 s on 16 vCPUs (AMD EPYC).", "Together these used 6.0 vCPU-hours."]}}